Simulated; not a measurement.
{"formula": "BaPd6Ga4", "space_group": "P-6m2", "property": "optical response and colour of a metal", "method": {"name": "r²SCAN", "program": "dft", "known_error": "In our tests on 21 metals, its reflectance near 633 nm missed the measured one by 4 percentage points in the median, but by 19 to 28 in copper, TiN and AuAl₂, and in an earlier test by 38 in VN."}, "notes": ["The spectrum is that of independent particles, without local fields or spin–orbit coupling. The free electrons' damping isn't calculated, but taken as 0.1 eV. The transitions between bands are smeared by 0.1 eV, and their lifetimes, which would smooth peaks and dips, are left out.", "A reflectance is a flat surface's at normal incidence, and the colour is that of its mirror reflection in daylight. They and ε are means over polarisations. The film is free-standing and has that mean ε, and the sunlight is AM1.5G. The sphere is far smaller than the wavelength, and a value for a range is a mean over photon energy.", "The lowest plasmon is taken as the first energy at which ε₁ rises through zero with an ε₂ under 2, or under 5 if that zero is sharp. The strongest peak of energy loss can lie far higher. Over 8 eV ε₁ often grazes zero, so the plasmon can be many eV wide, and another zero could have counted. Its energy hasn't been tested against measurement."], "structure": {"cell": {"a": 7.38, "c": 4.004}, "sites": [["Ba", "1a", 0, 0, 0], ["Pd", "3j", 0.5329, 0.4671, 0], ["Pd", "3k", 0.2042, 0.7958, 0.5], ["Ga", "1c", "1/3", "2/3", 0], ["Ga", "3k", 0.7945, 0.2055, 0.5]], "relaxed_in": "r²SCAN", "starting_structure": "a calculated one from the Alexandria database"}, "values": {"unscreened_plasma_energy_of_free_electrons_eV": 3.67, "least_unscreened_plasma_energy_over_polarisations_eV": 3.59, "polarisation_of_plasmon_and_onset": "none, as they are those of the mean ε", "lowest_plasmon_eV": 11.77, "interband_onset_eV": null, "reflectance_percent": {"450 nm": 51, "550 nm": 52, "633 nm": 55, "650 nm": 56}, "permittivity_at_633_nm": {"ε1": -3.4, "ε2": 17}, "interband_ε2": {"0.5 eV": 55, "0.75 eV": 50, "1 eV": 39, "1.25 eV": 39, "1.5 eV": 24, "2 eV": 16, "3 eV": 12, "5 eV": 5.7}, "plasmonic_quality_−ε1/ε2_at_633_nm": 0.2, "colour_CIELAB": {"L*": 78, "a*": 2, "b*": 1, "C*": 2}, "sunlight_absorbed_by_an_opaque_piece_percent": 40, "daylight_through_a_10_nm_film_percent": 28, "width_of_hyperbolic_range_eV": 0.0, "absorption_of_a_small_sphere_in_water_um2_per_um3": {"400 to 700 nm": 18, "700 to 1350 nm": 5.0}, "mean_interband_ε2_from_800_to_2500_nm": 41}, "ground_state": {"method": "r²SCAN", "program": "dft", "energy_above_hull_meV_per_atom": 20, "magnetic_order": "none"}, "notes_on_the_results": {"notes": ["The free electrons' plasma energy is 3.67 eV (3.6 across c and 3.8 along c). The mean ε₁ first rises through zero at 6.52 eV, but with an ε₂ of 3.4 that is too damped to count as a plasmon. With such a loss a zero counts only if its width is under a fifth of its energy, and this one's width is 2.39 eV. The lowest zero that is sharp, or has little loss, is the plasmon at 11.77 eV.", "The mean ε₂ of the transitions between bands is already over 1 at 0.3 eV, the lowest energy that is looked at, so no onset is given. A clear window, in which it stays under 1 just above the plasmon, is looked for only where the plasmon lies under 5 eV.", "At 633 nm, depending on the polarisation, it reflects 54% across c and 56% along c, a contrast of 2 points.", "The absorption of a small sphere of it in water has no strong, clear peak between 0.5 and 5 eV, but rises to 77 μm² per μm³ by 5 eV. The sphere's plasmon needs ε₁ near −3.5 and a small ε₂.", "From 6.42 eV to 6.64 eV, ε₁ is negative for one polarisation and positive for another, and that is the widest of several such stretches. But to count as hyperbolic it has to be larger in size than ε₂ in both, and no such range is 0.05 eV wide. Within that stretch it comes nearest at 6.57 eV, where ε is 0.38 + 3.6i across c and −0.34 + 3.0i along c."]}, "run_times": {"this_property": ["r²SCAN single point with independent-particle optics (11 atoms, 396 k-points, 179 bands, k·p interpolation between the k-points): 2.4 min on 4 vCPUs (AMD EPYC)."]}}